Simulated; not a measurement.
{"formula": "Pt2Si3", "space_group": "P6_3/mmc", "property": "electron–phonon coupling and superconductivity", "method": {"name": "An attempt at harmonic phonons and their coupling to the electrons by linear response in PBEsol, with spin–orbit coupling", "program": "dft", "known_error": "In our tests on 11 heavy superconductors it gave 0.4 to 3.4 times the measured transition temperatures, and typically 0.8 times."}, "notes": ["The second relaxation has no spin–orbit coupling.", "It's in PBEsol since the DFT code's linear response in r²SCAN doesn't take spin–orbit coupling."], "structure": {"cell": {"a": 3.91, "c": 12.011}, "sites": [["Pt", "4f", "1/3", "2/3", 0.1369], ["Si", "2b", 0, 0, 0.25], ["Si", "4f", "1/3", "2/3", 0.5648]], "relaxed_in": "r²SCAN", "starting_structure": "a calculated one from the Materials Project"}, "values": {"electron_phonon_coupling_lambda": null, "superconducting_temperature_K": null}, "measured": ["The measured superconducting critical temperature is about 4.2 K, the onset of a transition complete below 3.6 K, on a film (Tsaur et al., Journal of Applied Physics, 1980)."], "ground_state": {"method": "r²SCAN", "program": "dft", "energy_above_hull_meV_per_atom": 17, "magnetic_order": "none"}, "notes_on_the_results": {"notes": ["No value is given. In PBEsol it has an imaginary harmonic phonon, of 2.5i meV at Γ. The crystal may distort, or be held by its atoms' own motion, or the functional may be wrong. A mode this small can also come from too few k-points. Over the two modes of that frequency, Pt has 68% of the atoms' mean square displacement and Si 32%. That displacement is 100% in the plane of a and b. Of the mean square motion between Pt and its nearest neighbours (Si), 20% is along the bonds and the rest across them. The run stops at the first phonon past about 2.5i meV, so any that it hadn't reached may be more strongly imaginary. For the linear response, the crystal was first relaxed again in PBEsol, where its volume is 0.6% smaller."]}, "run_times": {"this_property": ["PBEsol single point, 2 runs (10 atoms): 8 s (72 k-points) and 11 s (845 k-points) on 4 vCPUs (AMD EPYC).", "PBEsol relaxation (10 atoms, 300 k-points, 5 steps): 13 s on 4 vCPUs (AMD EPYC).", "PBEsol+SOC DFPT electron–phonon coupling with its ground state, Boltzmann resistivity and Eliashberg equations, stopped early after an imaginary phonon (10 atoms, 243 k-points, 9-point q-mesh): 2.9 min on 60 vCPUs (Intel Xeon).", "Together these used 2.9 vCPU-hours."]}}